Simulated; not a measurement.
{"formula": "Ba2Sr2Sb3", "space_group": "C2/m", "property": "Bader charges", "method": {"name": "r²SCAN+rVV10, with Bader's analysis of the density", "program": "our DFT code", "known_error": "In our tests on over 100 crystals, our DFT code's and VASP's mean charges of an element differed by 0.01 e in the median, and by about 0.3 e at most, in perchlorates, where our DFT code's match a calculation with all the electrons."}, "notes": ["Sites are numbered by element in the order of the structure's list, and are given only where an element's atoms differ by 0.05 e or more.", "A Bader charge is not an oxidation state: in a salt it's usually smaller, and in an alloy it also counts how the atoms share the space.", "Our own script averages the atoms' charges, and gives any maximum of the density on a bond between two like atoms of a non-metal or metalloid to those atoms.", "The values leave out spin–orbit coupling.", "The remaining notes are on the crystal's structure and ground state.", "Without spin–orbit coupling, a narrow gap in r²SCAN+rVV10 of a compound of Sb, Te, Hg or Tl can be too wide as well as too narrow."], "structure": {"cell": {"a": 18.053, "b": 5.35, "c": 14.341, "beta": 124.97}, "sites": [["Ba", "4i", 0.062, 0, 0.2962], ["Ba", "4i", 0.15, 0, 0.0379], ["Sr", "4i", 0.2472, 0, 0.647], ["Sr", "4i", 0.4172, 0, 0.3307], ["Sb", "4i", 0.1779, 0, 0.8166], ["Sb", "4i", 0.3564, 0, 0.5095], ["Sb", "4i", 0.4693, 0, 0.8831]], "relaxed_in": "r²SCAN+rVV10", "starting_structure": "a calculated one from the Open Quantum Materials Database"}, "values": {"mean_charges_e": {"Ba": 1.28, "Sr": 1.36, "Sb": -1.76}, "charges_of_unlike_sites_e": {"Ba1": 1.23, "Ba2": 1.34, "Sb1": -1.96, "Sb2": -1.99, "Sb3": -1.34}, "mean_basin_volumes_Å3": {"Ba": 32.1, "Sr": 22.9, "Sb": 58.0}}, "ground_state": {"method": "r²SCAN+rVV10", "program": "our DFT code", "energy_above_hull_meV_per_atom": 66, "magnetic_order": "none"}, "run_times": {"this_property": ["Our DFT code, r²SCAN+rVV10 single point with Bader charges (14 atoms, 81 k-points): 20 s on 16 vCPUs (AMD EPYC)."]}}